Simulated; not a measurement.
{"formula": "RbOs2O6", "space_group": "Fd-3m", "property": "the elastic constants, and the bulk, shear and Young's moduli, in a hybrid", "method": {"name": "small strains in a hybrid, starting from the crystal as relaxed in r²SCANh", "program": "dft", "run_in": "r²SCANh", "in_general": "The crystal is strained slightly along each independent direction, in the hybrid that relaxed it and its own magnetic order. Each cell's atoms are relaxed on a coarse k-mesh, and r²SCAN's change of stress on a fine one corrects for that, except in a magnetic or correlated insulator, or where a strain nearly closes r²SCAN's gap. The moduli are Hill's means at 0 K. The DFT code relaxes the crystal and each strained cell's atoms, and gives the stresses. Our own scripts combine them and fit the constants.", "caveats": ["Those differ slightly, which adds to the error of any difference between the runs, and can by itself fail a check."]}, "caution": "Some of these results are doubtful; see the notes after them.", "values": {"bulk_modulus_in_GPa": null, "shear_modulus_in_GPa": null, "Young's_modulus_in_GPa": null}, "structure": {"origin_choice": 2, "cell": {"a": 10.086}, "sites": [["Rb", "8a", 0.125, 0.125, 0.125], ["Os", "16d", 0.5, 0.5, 0.5], ["O", "48f", 0.4338, 0.125, 0.125]], "relaxed_in": "r²SCANh", "starting_structure": "a measured one from the Crystallography Open Database"}, "notes_on_the_results": {"notes": ["There are no reliable elastic constants in r²SCANh. A strained cell lies 4.6 meV per atom lower than it would if its stress were linear in the strain, so the stresses give no reliable elastic constants. That can happen where a strain lets an open shell's orbitals or spins settle into another state, or where the crystal is near an instability.", "A linear fit to the stresses all the same gives, in GPa, C₁₁ = 228, C₁₂ = 97.6, C₄₄ = 86.9 (atoms relaxed under strains of about 2%, averaged over magnetic domains). Hill's mean of those gives a bulk modulus of 141 GPa and a shear modulus of 77.4 GPa. These numbers may be far off, and don't count as results."]}, "run_times": {"this_calculation": ["r²SCAN relaxation in a fixed cell for the elastic constants, 10 runs (36 atoms, 384 k-points, spin-polarised): from 14 min (5 steps) to 1.8 h (11 steps) on 16 vCPUs, summing to 8.2 h.", "r²SCANh relaxation in a fixed cell for the elastic constants (36 atoms, 8 k-points, spin-polarised, 16 steps): 57 min on 16 vCPUs (Intel Xeon).", "r²SCANh relaxation in a fixed cell for the elastic constants, 4 runs (36 atoms, 8 k-points, spin-polarised): from 2.3 min (10 steps) to 5.0 min (9 steps) on 16 vCPUs, summing to 15 min.", "r²SCAN single point for the elastic constants, 14 runs (36 atoms, spin-polarised): from 74 s (8 k-points) to 2.3 min (18 k-points) on 4 vCPUs (Intel Xeon), summing to 25 min.", "r²SCAN single point for the elastic constants, 4 runs (36 atoms, 18 k-points, spin-polarised): 13 to 15 s each on 16 vCPUs (AMD EPYC), summing to 56 s.", "r²SCAN single point for the elastic constants, 10 runs (36 atoms, 384 k-points, spin-polarised): 3.8 to 8.4 min each on 16 vCPUs (AMD EPYC), summing to 59 min.", "r²SCANh single point for the elastic constants, 4 runs (36 atoms, 18 k-points, spin-polarised): 56 s to 2.0 min each on 32 vCPUs (AMD EPYC), summing to 6.2 min.", "Together these used 171 vCPU-hours."]}}